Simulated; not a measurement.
{"property": "adsorption energy", "adsorbate": "AcOH", "adsorbate_name": "acetic acid", "adsorbate_formula": "C2H4O2", "surface": "bare NiO(100)", "series": ["Adsorption of AcOH on bare oxides, changing the oxide"], "definition": "The energy of the slab with one adsorbate, less those of the relaxed clean slab and the free adsorbate, so that a negative one means binding. It has no zero-point, thermal or spin–orbit term.", "method": "Plane-wave PAW DFT, with a dipole correction and Gaussian smearing of 0.01 eV, extrapolated to none. r²SCAN+rVV10 relaxed the slabs at a cutoff of 570 eV with the Γ point. rev-vdW-DF2, RPBE-D3 and HSE06-D3 are self-consistent single points on those structures, at 510 eV. D3 is the dftd3 library's, with zero damping for RPBE and Becke–Johnson damping for HSE06. The free adsorbate is in a box, at Γ. The DFT code's cutoffs are the middle of a smooth edge, and its single points have its search for lower electronic states. Its runs with the adsorbate are spin-polarised, with a free moment.", "slab": "The slab was cut from the bulk crystal, with 3 planes, of which the lowest is held. Its (111) planes of Ni have opposed moments, and the lattice is cubic, at that state's relaxed volume. Its back is bare and relaxed. Its cell has 48 Ni and 48 O, and one adsorbate on one side, which is 0.73 per nm².", "search": "The learned potential PET-MAD with D3, the learned potential PET-OMat with D3 and another learned potential proposed poses from 320 starts and 96 further moves. DFT took a few steps in 11 trials, and went on to relax 4. The search was for the whole molecule, and didn't look for its reactions, whose products may lie much lower. Starts were put in contact, so a barrier may lie between the gas and a structure here.", "known_errors": "Against 25 measured energies of small molecules on bare MgO, TiO₂ and ZnO, r²SCAN+rVV10 passed our check. It missed them by 0.12 eV on average (20% of their mean), always binding too strongly, and changes between like cases by 0.08 eV (23%). The other methods' errors in the energies were 9% in rev-vdW-DF2, 17% in RPBE-D3, 24% in HSE06-D3 and 19% in ωB97M-V. None of those faces was magnetic, so this case counts as unchecked. In 76 adsorptions of molecules on silicon and, less often, its oxide and nitride, mostly weak ones, the mean differences from our values corrected to CCSD(T) were 8% (0.05 eV) for r²SCAN+rVV10, 10% for rev-vdW-DF2, 12% for ωB97M-V, 15% for RPBE-D3 and 17% for HSE06-D3. In 70 random cases, two searches that were at least as thorough as this one differed by over 0.05 eV in five (by up to 1.2 eV, or about 50%), and in a sixth only one of them found a minimum with the molecule whole. So a lower structure is missed in a few per cent or more. In 25 cases, 1.3 to 2 times the area moved the energy by 0.02 eV on average (1%), and 0.19 at most. In 27 cases on nine crystalline faces, a slab half as thick again moved it by 0.01 eV on average (1%) and 0.08 at most, but on rutile TiO₂(110) the thickness moved it by up to 0.3 eV (12%).", "notes": ["No Hubbard U is applied to Ni."], "adsorption_energy_eV": {"r²SCAN+rVV10": -1.29, "rev-vdW-DF2": -1.07, "RPBE-D3": -0.98, "HSE06-D3": -1.17}, "agreement": "The 4 functionals agree on the sign. They span 0.31 eV, or 24% of r²SCAN+rVV10's value.", "lower_product_from_another_start": {"about": "So in r²SCAN+rVV10 the whole adsorbate is at best metastable. The barrier to this wasn't calculated and may be high, and other products may lie lower.", "binding": "It is split into C2H3O2 (bonded to the surface's Ni) and H (bonded to the surface's O). Within the adsorbate 1 O–H bond opened.", "energy_from_the_same_zero_eV": {"r²SCAN+rVV10": -1.43, "rev-vdW-DF2": -1.14, "RPBE-D3": -1.03, "HSE06-D3": -1.31}}, "log10_of_the_desorption_rate_per_s": {"about": "Only an estimate, which takes the binding energy for the barrier. Its prefactor of 1e16 per second is assumed, and could be off by two or three powers of ten. Each 0.1 eV of error in the energy is about another, and r²SCAN+rVV10 mostly binds too strongly, so the true rate is probably higher, and may lie outside the range. A reaction may come first.", "150 °C": {"r²SCAN+rVV10": 1, "range_over_the_functionals": [1, 4]}, "300 °C": {"r²SCAN+rVV10": 5, "range_over_the_functionals": [5, 7]}}, "in_r²SCAN+rVV10": {"geometry": {"about": "A bond here is a distance within 0.4 Å of the sum of two covalent radii, or 0.3 Å with H.", "binding": "1 of its O is bonded to 1 Ni of the surface. It donates 1 hydrogen bond.", "bonds_to_the_surface": {"adsorbate O (which had bonds to 1 C) to surface Ni (which had bonds to 5 O)": {"ang": [2.02], "bond_index_ICOBI": [0.23]}}, "hydrogen_bonds_ang": [{"adsorbate O–H···O": 1.38}], "height_of_its_lowest_O_over_the_outermost_Ni_and_O_ang": 2.13, "its_most_changed_bonds_free_and_adsorbed_ang": {"O–H": [[0.968, 1.082]], "C–O": [[1.356, 1.301], [1.203, 1.237]], "C–C": [[1.496, 1.495]]}, "largest_move_in_the_slab_but_for_H_ang": {"Ni": 0.14}, "shortest_distance_to_its_periodic_images_ang": 10.01}, "parts_of_the_energy_eV": {"straining_the_slab": 0.18, "straining_the_adsorbate": 0.35, "joining_the_two_in_those_shapes": -1.82}, "rVV10's_term_within_the_whole_eV": -0.25, "bader_charges_e": {"net_on_the_adsorbate's_atoms": -0.04, "at_its_closest_bonds_before_and_after": {"adsorbate O (which had bonds to 1 C)": [-1.23, -1.24], "surface Ni (which had bonds to 5 O)": [1.25, 1.29]}}, "dipole_of_the_free_adsorbate_debye": 1.77, "shift_of_the_vacuum_level_on_adsorption_eV": -0.28, "moments_muB": {"free_adsorbate": 0.0, "clean_slab": 0.0, "slab_with_the_adsorbate": 0.0, "of_which_on_the_adsorbate_by_hirshfeld": 0.03, "sum_of_the_slab's_atoms'_sizes_clean_and_covered": [77.9, 78.0]}, "other_relaxed_structures": [{"binding": "1 of its C is bonded to 1 O of the surface; 1 of its O is bonded to 1 Ni of the surface; 1 of its O is bonded to 4 Ni of the surface. Within the slab 4 Ni–O bonds opened.", "closest_bonds": ["adsorbate C (which had bonds to 1 C and 2 O) to surface O (which had bonds to 5 Ni), 1.29 Å", "adsorbate O (which had bonds to 1 C and 1 H) to surface Ni (which had bonds to 5 O), 2.03 Å"], "energy_from_the_same_zero_eV": -0.63}], "structure": {"about": "In Å, from the slab's nearest atom, with z along the outward normal.", "cell_ang": [[11.737, 0.0, 0.0], [0.0, 11.737, 0.0], [0.0, 0.0, 25.0]], "adsorbate": ["C 1.05 -1.18 4.31", "C 0.93 -1.00 2.83", "O 1.63 -1.64 2.04", "O 0.04 -0.12 2.46", "H 1.26 -0.22 4.78", "H 1.83 -1.90 4.54", "H 0.10 -1.53 4.71", "H 0.02 -0.06 1.38"], "nearest_atoms_of_the_slab": ["O 0.00 0.00 0.00", "Ni 1.53 -1.53 0.03", "Ni -1.47 -1.52 -0.11", "Ni 1.52 1.46 -0.10", "Ni -1.48 1.47 -0.10", "O 2.99 -2.99 -0.12", "O 0.00 -2.98 -0.10", "O 2.98 0.00 -0.09", "O -2.91 -0.03 -0.08", "O 0.03 2.91 -0.08", "Ni 1.49 -4.43 -0.10", "Ni 0.05 -0.04 -2.14", "Ni 4.42 -1.50 -0.10"]}}, "orbital_levels_from_the_vacuum_eV": {"about": "A thin slab's edges differ from a thick crystal's, and may be those of either face. An empty level within 1.2 eV of the vacuum is left out.", "r²SCAN+rVV10": {"clean_slab_over_the_whole_zone": {"highest_filled": -4.78, "lowest_empty": -2.9}, "free_adsorbate": {"highest_filled": -6.82}, "with_the_adsorbate_on_the_mesh": {"highest_filled": -4.48, "lowest_empty": -2.62, "shares_of_those_on_the_adsorbate": [0.0, 0.0]}}, "HSE06": {"clean_slab_over_the_whole_zone": {"highest_filled": -5.59, "lowest_empty": -2.0}, "free_adsorbate": {"highest_filled": -7.8}, "with_the_adsorbate_on_the_mesh": {"highest_filled": -5.35, "lowest_empty": -1.74, "shares_of_those_on_the_adsorbate": [0.0, 0.03]}}}, "runs_below": "They are those on the slab with its adsorbate, and any that ran out of memory. The references' had like inputs, and are left out with their warnings. The first steps were stopped after six on purpose, which the DFT code can call a failure.", "run_times": ["relaxations with a learned potential, and not DFT (104 atoms): 32 s on one shared H100.", "search for poses with the learned potential PET-MAD-S 1.6.0 and D3 (104 atoms): 822 s on 16 vCPUs (Intel Xeon).", "search for poses with the learned potential PET-OMat-S 1.0.0 and D3 (104 atoms): 647 s on 16 vCPUs (Intel Xeon).", "r²SCAN+rVV10 first steps from several poses in the DFT code, 4 runs (104 atoms): 344 to 1,528 s each on 8 vCPUs (AMD EPYC, Intel Xeon).", "r²SCAN+rVV10 relaxation, 3 runs (104 atoms): 191 to 871 s each on 8 vCPUs (AMD EPYC, Intel Xeon).", "r²SCAN+rVV10 single point, 3 runs (104 atoms): 299 to 546 s each on 8 vCPUs (AMD EPYC).", "rev-vdW-DF2 and RPBE single points, 2 runs (104 atoms): 401 to 756 s each on 8 vCPUs (AMD EPYC, Intel Xeon).", "run in the DFT code that needed more memory, 2 runs: 1,955 to 2,162 s each on 8 vCPUs (Intel Xeon).", "HSE06 single point, 2 runs (104 atoms): 1,064 to 2,342 s each on 16 vCPUs (Intel Xeon)."]}